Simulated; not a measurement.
{"formula": "CrPd5As", "space_group": "P4/mmm", "property": "altermagnetism and spin splitting", "method": {"name": "r²SCAN", "program": "dft", "known_error": "Its classing of a given order agreed with a second analysis for all 137 antiferromagnets in our tests, so it is as sure as the calculated order and structure."}, "notes": ["In the calculated order, spins are opposed in all of the Cr–Cr pairs at 3.95 Å and in none at 5.59 Å. The real crystal's pattern can be another.", "The remaining notes are on the crystal's structure and ground state.", "r²SCAN can give a metal moments that are too large, or that the real one lacks, and can choose the wrong order."], "structure": {"cell": {"a": 3.954, "c": 6.969}, "sites": [["Cr", "1a", 0, 0, 0], ["Pd", "1c", 0.5, 0.5, 0], ["Pd", "4i", 0, 0.5, 0.282], ["As", "1d", 0.5, 0.5, 0.5]], "relaxed_in": "r²SCAN", "starting_structure": "a calculated one from the Open Quantum Materials Database"}, "values": {"is_altermagnet": false, "largest_spin_moment_within_a_sphere_μB": 3.54}, "ground_state": {"method": "r²SCAN", "program": "dft", "energy_above_hull_meV_per_atom": 0, "magnetic_order": "antiferromagnetic"}, "notes_on_the_results": {"notes": ["It isn't an altermagnet, since a translation takes one spin's atoms to the other's, which makes the two spins' bands the same at every k-point. None of the orders that were searched is one."]}}